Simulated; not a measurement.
{"film": "amorphous In–Zn oxide (In:Zn = 1:5)", "defect": "one added H", "method": "Plane-wave PAW DFT in VASP 6.6.1, with the potentials In_d, Ga_d_GW, Zn, O and H, at 450 eV, in a periodic amorphous cell of about 72 metal atoms, made self-consistent at the one k-point (¼, ¼, ¼). Each run begins with a rough one in PBEsol, which in a charged cell gives a BRMIX warning, as it starts from neutral atoms. Every run is a single point at a structure that r²SCAN relaxed in our DFT code, in a cell that a learned potential had quenched. A defect's structure is a minimum from a search about one site. It needn't be the lowest there, nor its charge the stable one. The cell has one defect for about 100 O, and a uniform background cancels any charge. Its O are matched to the perfect film's by the least movement, which also names any vacant site, and a distance from the defect is from the nearest of that site and its H. r²SCAN and LAK are meta-GGAs, and HSE06 is a screened hybrid. A hyperfine coupling, as ESR or ENDOR sees it, is between the cell's one unpaired electron and a nucleus, with the atoms at rest, scalar relativity and no spin–orbit coupling. It has an isotropic (Fermi contact) part and a dipolar one, and its principal values include both. The core's polarisation is included for O, and left out for the metals. The nuclear g-factors are 5.586 for ¹H, −0.758 for ¹⁷O, 1.231 for ¹¹⁵In, 1.344 for ⁶⁹Ga and 0.350 for ⁶⁷Zn, from PySCF's table. An atom's spin is that within its own sphere, so the atoms' spins add up to less than one, and H's small sphere holds only about 37% of a neutral H atom's. The spread is the share of the atoms over which the spin lies, by the participation ratio of their spins' sizes. The pattern's standard deviation is that in field of all the ESR lines together, resolved splittings included, from the couplings of all the cell's In, Ga and H, taken as those isotopes, over all directions, at a g of 2 and in a much greater field. It isn't one line's width, and where one nucleus gives most of it, ESR may see separate lines. In, Ga and Zn count as bonded to O within 2.65, 2.35 and 2.5 Å, and to H within 2.45, 2.2 and 2.25, and H to O within 1.3.", "film's_making": "The film is modelled by 6 cubic, periodic and stoichiometric cells of 150 atoms, with no surface and no hydrogen of their own. A learned potential cooled each from a melt, at 30 K/ps from 1,900 to 700 K, at no pressure. Most compositions were cooled more slowly, but those like this one then tend to crystallise. 2 more of this film's cells were dropped for beginning to crystallise. r²SCAN relaxed the cells to zero pressure, though a cube keeps a shear stress of about 1 GPa, and aged them: it put a vacancy (neutral, and +2) or a proton at each O, or a hydride beside each metal atom, relaxed, undid that and relaxed again, and kept any form that was over 0.04 eV lower with no O–O or metal–metal bond. A wider search can still find lower ones. A sputtered or ALD film isn't made so, and its structure may differ.", "known_errors": "Such a form is almost never the stable one, and many sites have none. Of about 2,100, 99% lay over the mean of the two neighbouring charges in HSE06, and a neutral H atom by 1.7 to 3.2 eV. In eight small radicals in r²SCAN, each element's largest principal values were on average within 3% of those of PySCF with all electrons. In another, whose spin lies in a p orbital of O, r²SCAN's isotropic part there was 50% too large, and HSE06's 4%. At a Zn with spin in its d shell, the core's term that is left out can exceed the isotropic coupling. In six defects' cells in r²SCAN, four k-points moved the largest isotropic coupling by at most 3%, though in three the gap closed, so a larger cell, which wasn't tried, might not hold the electron so. LAK's and HSE06's values are at r²SCAN's structure, and would differ at their own. No second code has repeated a film.", "lab_check": "Against the largest principal values at ten nuclei, of interstitial Zn in ZnSe, H in CaF₂, muonium in MgO and the radicals ZnH, GaO and InO, HSE06's median miss was 5%, with eight within 30%, which passes our bars of 15% and three quarters. r²SCAN's was 5%, and LAK's 6%. But the only Ga and In among them, in GaO and InO, were 46 and 68% too small in HSE06, 30 and 44% in r²SCAN, and 10 and 12% in LAK. We found no measured coupling of a vacancy, or in a film.", "series": "Hyperfine couplings: added H atoms in amorphous In–Zn oxide (In:Zn = 1:5)", "cell": {"name": "cell 3, site 128", "atoms_with_no_defect": "In12 Zn60 O78", "side_Å": 12.24, "film's_density_g/cm³": 5.92}, "charge": "0", "hydrogen_is": "H on metal", "about_this_form": ["This form is a minimum in r²SCAN, but not in HSE06. Relaxing it in HSE06 in our DFT code led to another structure, with a move of 2.1 Å and a formation energy about 2.3 eV lower, whose highest electron lies in the conduction band. All values here, HSE06's included, are at r²SCAN's structure."], "electrons": "one fewer than O²⁻, OH⁻, H⁻ and H₂ need, as with a neutral H atom or a hole on O", "energy_over_the_mean_of_the_two_neighbouring_charges'_forms_(at_−1,_the_one_that_was_searched_as_H⁻_on_metal)_in_HSE06_in_dft,_which_is_positive_if_this_form_is_never_the_stable_one_eV": 1.98, "spin's_spread": {"r²SCAN": 0.051, "LAK": 0.05, "HSE06": 0.039}, "atom_with_the_most_spin_in_its_sphere": {"r²SCAN": "H 150", "LAK": "H 150", "HSE06": "H 150"}, "nuclei,_which_are_any_H_and_the_atoms_with_the_most_spin_or_contact_density": [{"nucleus": "¹H of atom 150", "neighbours_(and_how_many_O_each_metal_has)": "Zn at 1.81 Å (4 O), In at 2.05 Å (5 O); nearest O at 2.29 and 2.46 Å", "spin_in_s,_p_and_d": {"r²SCAN": "0.218 0.001 0.000", "LAK": "0.217 0.001 0.000", "HSE06": "0.250 0.001 0.000"}, "isotropic_coupling_MHz": {"HSE06": 949}, "principal_values_MHz": {"HSE06": [945, 948, 955]}}, {"nucleus": "¹⁷O of atom 105", "neighbours_(and_how_many_O_each_metal_has)": "Zn at 1.91 Å (4 O), Zn at 1.91 Å (4 O), In at 2.07 Å (6 O); H at 2.29 Å", "from_the_defect_Å": 2.29, "in_the_perfect_film": "Zn at 1.90 Å (4 O), Zn at 1.90 Å (4 O), In at 2.09 Å (6 O)", "moved_from_there_Å": 0.15, "spin_in_s,_p_and_d": {"r²SCAN": "0.005 0.117 0.000", "LAK": "0.005 0.127 0.000", "HSE06": "0.005 0.124 0.000"}, "isotropic_coupling_MHz": {"HSE06": -36.5}, "principal_values_MHz": {"HSE06": [-12.6, -13.0, -83.9]}}, {"nucleus": "¹⁷O of atom 140", "neighbours_(and_how_many_O_each_metal_has)": "Zn at 1.90 Å (4 O), Zn at 1.93 Å (4 O), Zn at 2.05 Å (4 O), In at 2.30 Å (5 O)", "from_the_defect_Å": 2.5, "in_the_perfect_film": "Zn at 1.92 Å (4 O), Zn at 1.94 Å (4 O), Zn at 2.07 Å (4 O), In at 2.28 Å (5 O)", "moved_from_there_Å": 0.1, "spin_in_s,_p_and_d": {"r²SCAN": "0.003 0.067 0.000", "LAK": "0.004 0.069 0.000", "HSE06": "0.004 0.064 0.000"}, "isotropic_coupling_MHz": {"HSE06": -28.2}, "principal_values_MHz": {"HSE06": [-15.7, -15.8, -53.2]}}, {"nucleus": "⁶⁷Zn of atom 46", "neighbours": "O at 1.86, 1.91, 1.98 and 2.09 Å; H at 1.81 Å; nearest metal In at 2.90 Å", "from_the_defect_Å": 1.81, "in_the_perfect_film": "O at 1.85, 1.90, 1.98 and 2.04 Å; nearest metal In at 2.85 Å", "moved_from_there_Å": 0.2, "spin_in_s,_p_and_d": {"r²SCAN": "-0.012 -0.007 0.073", "LAK": "-0.012 -0.009 0.079", "HSE06": "-0.012 -0.005 0.061"}, "isotropic_coupling_MHz": {"HSE06": -54.1}, "principal_values_MHz": {"HSE06": [-40.7, -54.9, -66.6]}}, {"nucleus": "¹¹⁵In of atom 11", "neighbours": "O at 2.10, 2.13, 2.18, 2.25 and 2.30 Å; H at 2.05 Å; nearest metal Zn at 2.72 Å", "from_the_defect_Å": 2.05, "in_the_perfect_film": "O at 2.08, 2.11, 2.16, 2.23 and 2.28 Å; nearest metal Zn at 2.70 Å", "moved_from_there_Å": 0.09, "spin_in_s,_p_and_d": {"r²SCAN": "-0.007 0.012 0.016", "LAK": "-0.006 0.012 0.015", "HSE06": "-0.007 0.013 0.017"}, "isotropic_coupling_MHz": {"HSE06": -210}, "principal_values_MHz": {"HSE06": [-157, -235, -240]}}, {"nucleus": "¹¹⁵In of atom 9", "neighbours": "O at 2.13, 2.15, 2.17, 2.18, 2.19 and 2.22 Å; nearest metal Zn at 2.86 Å", "from_the_defect_Å": 4.42, "in_the_perfect_film": "O at 2.13, 2.14, 2.17, 2.18, 2.19 and 2.23 Å; nearest metal Zn at 2.87 Å", "moved_from_there_Å": 0.02, "spin_in_s,_p_and_d": {"r²SCAN": "-0.001 0.000 0.001", "LAK": "-0.001 0.000 0.001", "HSE06": "-0.001 0.000 0.001"}, "isotropic_coupling_MHz": {"HSE06": -17.7}, "principal_values_MHz": {"HSE06": [-14.8, -19.1, -19.3]}}, {"nucleus": "¹¹⁵In of atom 5", "neighbours": "O at 2.13, 2.14, 2.15, 2.16 and 2.18 Å; nearest metal Zn at 2.92 Å", "from_the_defect_Å": 4.47, "in_the_perfect_film": "O at 2.12, 2.14, 2.15, 2.17 and 2.18 Å; nearest metal Zn at 2.91 Å", "moved_from_there_Å": 0.03, "spin_in_s,_p_and_d": {"r²SCAN": "-0.001 0.000 0.001", "LAK": "-0.001 0.000 0.001", "HSE06": "-0.001 0.001 0.000"}, "isotropic_coupling_MHz": {"HSE06": -18.4}, "principal_values_MHz": {"HSE06": [-15.9, -19.5, -19.7]}}], "ESR_pattern's_standard_deviation_mT": {"whole": {"r²SCAN": 26.6, "LAK": 23.5, "HSE06": 27.9}, "without_the_nucleus_that_adds_most": {"r²SCAN": 15.6, "LAK": 15.4, "HSE06": 17.2}}, "run_times": ["r²SCAN single point with spin, and hyperfine couplings, in VASP (151 atoms): 1,090 s on 16 vCPUs (Intel Xeon).", "LAK single point with spin, and hyperfine couplings, in VASP (151 atoms): 1,545 s on 16 vCPUs (Intel Xeon).", "HSE06 single point with spin, and hyperfine couplings, in VASP (151 atoms): 3,904 s on 32 vCPUs (AMD EPYC)."]}